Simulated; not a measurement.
{"formula": "Th2OsAg", "space_group": "P2_1/m", "property": "relaxed structure and formation energy", "method": {"name": "r²SCAN", "program": "our DFT code", "known_error": "On alloys and other crystals with few anions or none in our tests, it missed measured formation enthalpies by 0.05 eV per atom and volumes by 1.5% on average. Its competing phases and elements may have used any of our builds. Put on one zero, their energies agreed within 0.13 meV per atom in nine of ten, but about one magnetic run in fifty ended in another state."}, "notes": ["A learned potential took the relaxation's first steps, and DFT finished it. No distortion of lower symmetry was looked for, except any that an order of spins or orbitals brings, so the crystal may be unstable against one.", "The values with spin–orbit coupling rest on a further run, with no atom moved. All the others leave it out. In our tests on ThN and ThTe, the coupling raised the formation energy by 0.01 eV per atom in our DFT code, but by 0.06 and 0.03 in VASP.", "The hull is built from a list of measured and predicted phases of these elements, in the same method. Most of those were relaxed by a learned potential and then loosely by DFT, which in a few left the potential's cell as it was.", "In our tests the cohesive energies of 22 transition metals missed by 0.4 eV per atom on average, and a compound carries its elements' errors in proportion.", "In our tests the cohesive energies of Th to Cm missed by up to 1 eV per atom.", "The states at the Fermi level are averaged over about 0.1 eV.", "A label such as Th1 counts that element's sites, in the structure's order.", "The formation energy is relative to fcc Th, hcp Os and fcc Ag.", "Our list of phases has no other structure of this formula, so none was compared.", "Thorium has no stable isotope, so this crystal is radioactive."], "structure": {"cell": {"a": 6.319, "b": 4.272, "c": 8.147, "beta": 112.48}, "sites": [["Th", "2e", 0.217, 0.25, 0.4541], ["Th", "2e", 0.2324, 0.25, 0.917], ["Os", "2e", 0.7054, 0.25, 0.2877], ["Ag", "2e", 0.6721, 0.25, 0.7888]], "relaxed_in": "r²SCAN", "before_relaxation": {"source": "a guess, made by putting other elements into another crystal's structure, and relaxing or resizing it with learned potentials", "space_group": "P2_1/m", "cell": {"a": 6.254, "b": 4.267, "c": 8.126, "beta": 112.29}, "sites": [["Th", "2e", 0.2125, 0.25, 0.4517], ["Th", "2e", 0.234, 0.25, 0.9135], ["Os", "2e", 0.701, 0.25, 0.2917], ["Ag", "2e", 0.6834, 0.25, 0.7926]]}}, "values": {"formation_energy_eV_per_atom": -0.289, "energy_above_hull_meV_per_atom": 4, "cohesive_energy_eV_per_atom": 6.01, "band_gap_eV": 0.0, "states_at_fermi_level_per_eV_per_atom": 0.61, "unenhanced_sommerfeld_coefficient_mJ_per_K2_per_mol_of_atoms": 1.44, "density_g_per_cm3": 12.46, "volume_Å3_per_atom": 25.4, "magnetic_order": "none", "formation_energy_with_spin_orbit_eV_per_atom": -0.289, "band_gap_with_spin_orbit_eV": 0.0, "states_at_fermi_level_with_spin_orbit_per_eV_per_atom": 0.64, "dimensions_of_bonding": 3, "is_polar": false, "nearest_neighbours_Å": {"Th–Os": 2.83, "Os–Ag": 3.08}, "neighbours": {"Th1": "3 Os (2 at 2.90 and 1 at 2.99 Å), 3 Ag (1 at 3.12 and 2 at 3.17 Å) and 7 Th at 3.73 to 3.98 Å [1 more Os at 3.82 Å]", "Th2": "3 Os (2 at 2.83 and 1 at 3.34 Å), 4 Ag (2 at 3.09, 1 at 3.29 and 1 at 3.32 Å) and 5 Th (1 at 3.73, 2 at 3.79 and 2 at 3.90 Å)", "Os": "6 Th at 2.83 to 3.34 Å and 2 Ag at 3.08 Å", "Ag": "2 Os at 3.08 Å and 7 Th at 3.09 to 3.32 Å"}, "lowest_mixture_of_other_formulas": [{"formula": "Th5Os3", "space_group": "P-1", "share_of_atoms": 0.608, "formation_energy_eV_per_atom": -0.37, "structure_is_by_analogy": true}, {"formula": "Th14Ag51", "space_group": "P-6", "share_of_atoms": 0.319, "formation_energy_eV_per_atom": -0.136, "structure_is_from": "the Materials Project"}, {"formula": "Th7Os3", "space_group": "P6_3mc", "share_of_atoms": 0.073, "formation_energy_eV_per_atom": -0.349, "structure_is_from": "the Materials Project"}], "energy_above_that_mixture_meV_per_atom": 4}, "notes_on_the_results": {"notes": ["The relaxed crystal is itself among the listed phases, one built by analogy with a form of Th₂OsGe.", "No lower state came from starting with parallel spins."]}, "run_times": {"relaxation_and_ground_state": ["The learned potential PET-MAD, first guess at the structure, which DFT may not use (8 atoms): 16 s on 4 vCPUs (AMD EPYC).", "Our DFT code, r²SCAN single point, 4 runs (8 atoms): from 19 s (168 k-points, light settings) to 47 s (168 k-points, spin-polarised, light settings) on 4 vCPUs (Intel Xeon), summing to 2.1 min.", "Our DFT code, r²SCAN single point (8 atoms, 420 k-points): 15 s on 16 vCPUs (Intel Xeon).", "Our DFT code, r²SCAN relaxation (8 atoms, 200 k-points, 7 steps): 20 s on 16 vCPUs (Intel Xeon).", "Our DFT code, r²SCAN single point with band energies (8 atoms, 240 k-points, bands at 324 k-points): 23 s on 16 vCPUs (Intel Xeon).", "Our DFT code, r²SCAN single point with density of states (8 atoms, 96 k-points, 768-point k-mesh for the density of states): 12 s on 16 vCPUs (Intel Xeon).", "Our DFT code, r²SCAN+SOC single point with density of states (8 atoms, 96 k-points, 768-point k-mesh for the density of states): 48 s on 16 vCPUs (Intel Xeon).", "Together these used 41 vCPU-minutes."]}}